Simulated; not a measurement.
{"formula": "CdFeI4", "space_group": "I-4", "property": "electric field gradients and quadrupole couplings", "method": {"name": "r²SCAN+U+rVV10 (U = 2.5 eV on Fe)", "program": "dft", "known_error": "In our tests on 74 crystals, none a known magnet or with a U, 83 quadrupole couplings lay typically 10% from the measured ones, but small ones can be far off, and in four salts with nearly degenerate d orbitals Fe's Mössbauer splittings were mostly 1.6 to 3 times too large."}, "notes": ["The gradients are for atoms at rest. Vzz is the tensor's principal value of largest size. A coupling is the size of eQVzz/h, for the isotope's tabulated quadrupole moment Q (Stone, IAEA, INDC(NDS)-0833, 2021).", "Spin–orbit coupling is left out, which can move the gradients at and beside I. In our tests it moved some heavy elements' by next to nothing, and Bi's in Bi₂Se₃ by over half.", "The gradients are those of the magnetic state, whose order, uneven filling of the orbitals or slight distortion can give a site a gradient or an asymmetry that the structure's symmetry forbids. Where it makes a site's atoms differ, the largest is given. An NQR line leaves out the hyperfine field of that order, which would split it.", "The remaining notes are on the crystal's structure and ground state.", "In our tests on five chlorides and bromides, the gap in r²SCAN with a U was up to 1.5 eV too narrow.", "With spin–orbit coupling a gap in r²SCAN+U+rVV10 is usually too narrow, so it needn't be nearer the real one than the gap without.", "r²SCAN+U+rVV10 can choose the wrong magnetic order, or give one to a crystal that really has none."], "caution": "The crystal's structure or ground state is in some doubt; see the notes after the results.", "values": {"sites": {"Cd": {"Vzz_1e21_V_per_m2": 0.28, "asymmetry": 0.01}, "Fe": {"Vzz_1e21_V_per_m2": 19.6, "asymmetry": 0.0}, "I": {"Vzz_1e21_V_per_m2": -32.8, "asymmetry": 0.72, "Vzz_axis": "at 88° to its shortest bond (to Fe)", "isotope": "127I", "quadrupole_coupling_size_MHz": 546, "highest_NQR_line_MHz": 151}}}, "structure": {"cell": {"a": 6.209, "c": 12.182}, "sites": [["Cd", "2a", 0, 0, 0], ["Fe", "2c", 0, 0.5, 0.25], ["I", "8g", 0.2356, 0.2339, 0.3719]], "relaxed_in": "r²SCAN+U+rVV10 (U = 2.5 eV on Fe)", "starting_structure": "a calculated one, made by putting other elements into a structure from the Materials Project or the Crystallography Open Database and relaxing it with the learned potential PET-OMat"}, "ground_state": {"method": "r²SCAN+U+rVV10", "program": "dft", "energy_above_hull_meV_per_atom": 39, "magnetic_order": "antiferromagnetic"}, "notes_on_the_results": {"notes": ["By Löwdin's projections, I's p orbital along the axis of Vzz holds 1.96 electrons, and the two across it 1.78 each on average. These counts move charge from anions to cations, so they compare only between sites with like neighbours, and to about 0.03 electron. In our tests an imbalance of under 0.2 electron followed the gradient poorly.", "The remaining notes are on the crystal's structure and ground state.", "The electrons with a U may settle in several states, and this is the lowest that a search found in this cell."]}, "run_times": {"this_property": ["r²SCAN+U+rVV10 single point with electric field gradients (12 atoms, 108 k-points, spin-polarised): 95 s on 16 vCPUs (Intel Xeon).", "r²SCAN+U+rVV10 single point (12 atoms, 108 k-points, spin-polarised): 1.7 min on 16 vCPUs (Intel Xeon).", "Together these used 53 vCPU-minutes."]}}